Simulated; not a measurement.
{"formula": "Cu5Au6Ge", "space_group": "Cmmm", "property": "electric field gradients and quadrupole couplings", "method": {"name": "r²SCAN", "program": "dft", "known_error": "These runs use's own PAW data, which differ from the ground state's."}, "notes": ["The gradients are for atoms at rest. Vzz is the tensor's principal value of largest size. A coupling is the size of eQVzz/h, for the isotope's tabulated quadrupole moment Q (Stone, IAEA, INDC(NDS)-0833, 2021). A site's number counts its element's sites in the structure's order.", "Spin–orbit coupling is left out, which can move the gradients at and beside Au. In our tests it moved some heavy elements' by next to nothing, and Bi's in Bi₂Se₃ by over half."], "caution": "Some of these results are doubtful; see the notes after them.", "values": {"sites": {"Cu1": {"Vzz_1e21_V_per_m2": 0.83, "asymmetry": 0.37, "isotope": "63Cu", "quadrupole_coupling_size_MHz": 4.39, "highest_NQR_line_MHz": 2.25}, "Cu2": {"Vzz_1e21_V_per_m2": -0.07, "asymmetry": 0.86, "isotope": "63Cu", "quadrupole_coupling_size_MHz": 0.383, "highest_NQR_line_MHz": 0.213}, "Cu3": {"Vzz_1e21_V_per_m2": -1.17, "asymmetry": 0.21, "isotope": "63Cu", "quadrupole_coupling_size_MHz": 6.24, "highest_NQR_line_MHz": 3.14}, "Au1": {"Vzz_1e21_V_per_m2": 6.0, "asymmetry": 0.98, "isotope": "197Au", "quadrupole_coupling_size_MHz": 79.3, "highest_NQR_line_MHz": 45.6}, "Au2": {"Vzz_1e21_V_per_m2": 6.42, "asymmetry": 0.43, "Vzz_axis": "at 32° to its shortest bond (to Cu)", "isotope": "197Au", "quadrupole_coupling_size_MHz": 84.9, "highest_NQR_line_MHz": 43.7}, "Ge": {"Vzz_1e21_V_per_m2": -0.96, "asymmetry": 0.77, "isotope": "73Ge", "quadrupole_coupling_size_MHz": 4.56, "highest_NQR_line_MHz": 0.722}}}, "structure": {"cell": {"a": 4.167, "b": 12.524, "c": 6.896}, "sites": [["Cu", "2a", 0, 0, 0], ["Cu", "4i", 0, 0.3332, 0], ["Cu", "4j", 0, 0.3287, 0.5], ["Au", "4l", 0, 0.5, 0.2429], ["Au", "8n", 0, 0.1685, 0.2449], ["Ge", "2d", 0, 0, 0.5]], "relaxed_in": "r²SCAN", "starting_structure": "a calculated one from the Alexandria database"}, "ground_state": {"method": "r²SCAN", "program": "dft", "energy_above_hull_meV_per_atom": 56, "magnetic_order": "none"}, "notes_on_the_results": {"notes": ["By Löwdin's projections in the DFT code, Au1's d orbitals hold 9.72 electrons, and dxy + dx²−y² − (dxz + dyz)/2 − dz² is +0.01, with z along the axis of Vzz; Au2's d orbitals hold 9.74 electrons, and dxy + dx²−y² − (dxz + dyz)/2 − dz² is +0.02, with z along the axis of Vzz. These counts move charge from anions to cations, so they compare only between sites with like neighbours, and to about 0.03 electron. A positive imbalance makes Vzz more positive, but uneven p orbitals, which aren't counted, often outweigh it.", "The gradient at Au1 and Au2 is less sure than the known error says. Those of linear gold(I) were 11 to 38% too small, and those of square-planar gold(III) up to 1.9 mm/s off, most of all where the measured one is near zero.", "At Cu1, Cu2, Cu3 and Ge, a coarser mesh of k-points may change the gradient by up to a quarter, or by 0.04 × 10²¹ V/m² where it is small.", "Where the asymmetry is near 1, Vzz's sign and axis say little.", "The remaining notes are on the crystal's structure and ground state.", "The crystal's relaxation began in space group P2/m with 12 atoms in the primitive cell, and ended within 0.03 Å of the higher symmetry of space group Cmmm."]}, "run_times": {"this_property": ["r²SCAN single point with electric field gradients (12 atoms, 1,050 k-points): 69 s on 16 vCPUs (Intel Xeon).", "r²SCAN single point with electric field gradients on a coarser k-mesh as a check (12 atoms, 480 k-points): 62 s on 4 vCPUs (Intel Xeon).", "r²SCAN single point (12 atoms, 480 k-points): 48 s on 16 vCPUs (Intel Xeon).", "Together these used 35 vCPU-minutes."]}}